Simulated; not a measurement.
{"formula": "Ta3Cu", "space_group": "Cmmm", "property": "plasma frequency and Fermi velocity", "method": {"name": "r²SCAN", "program": "The DFT code and BoltzTraP2 26.3.1", "known_error": "In our tests on 28 metals, its plasma frequencies missed the measured ones by 13% in the median and were mostly too high, most of all in the magnets Fe and FeSn, at 1.7 and 2.6 times the measured."}, "notes": ["BoltzTraP2 interpolated the bands from 3600 irreducible k-points. The sums over the Fermi surface are at 300 K, without spin–orbit coupling. The plasma frequency is Drude's, unscreened. All electrons are taken to have one mean free path λ, which isn't calculated. Correlations that make electrons heavier are left out."], "structure": {"cell": {"a": 3.481, "b": 4.321, "c": 8.769}, "sites": [["Ta", "2a", 0, 0, 0], ["Ta", "4l", 0, 0.5, 0.2681], ["Cu", "2d", 0, 0, 0.5]], "relaxed_in": "r²SCAN", "starting_structure": "a calculated one from the Alexandria database"}, "values": {"plasma_frequency_eV": 5.8, "rms_fermi_velocity_1e5_m_per_s": 5.03, "resistivity_times_mean_free_path_1e-16_ohm_m2": 7.99, "lowest_plasma_frequency_eV": 4.85, "highest_plasma_frequency_eV": 6.72, "resistivity_times_mean_free_path_along_best_axis_1e-16_ohm_m2": 5.68, "resistivity_times_mean_free_path_along_worst_axis_1e-16_ohm_m2": 11.9}, "ground_state": {"method": "r²SCAN", "program": "dft", "energy_above_hull_meV_per_atom": 75, "magnetic_order": "none"}, "notes_on_the_results": {"notes": ["The plasma frequency is 6.72 eV along a, 5.69 along b and 4.85 along c, with a root mean square of 5.80. On their own k-mesh, these sums have 0.84 states per eV and atom at the Fermi level.", "The resistivity times λ is 5.68 × 10⁻¹⁶ Ω m² along a, 8.67 along b and 11.9 along c, with a harmonic mean of 7.99."]}, "run_times": {"this_property": ["r²SCAN single point with band energies, 5 runs (4 atoms, 726 k-points): from 9 s (bands at 320 k-points) to 30 s (bands at 226 k-points) on 4 vCPUs, summing to 87 s.", "r²SCAN single point with band energies, 3 runs (4 atoms, 726 k-points): from 9 s (bands at 1,295 k-points) to 10 s (bands at 1,800 k-points) on 16 vCPUs (AMD EPYC), summing to 29 s.", "BoltzTraP2, band interpolation and Boltzmann transport, 3 runs (4 atoms): from 11 s (6 bands, 553 irreducible k-points) to 18 s (6 bands, 1,295 irreducible k-points) on 4 vCPUs (AMD EPYC), summing to 41 s.", "BoltzTraP2, band interpolation and Boltzmann transport (4 atoms, 6 bands, 3,600 irreducible k-points): 47 s on 32 vCPUs (Intel Xeon).", "Together these used 41 vCPU-minutes."]}}